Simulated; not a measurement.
{"formula": "La4PtAu3", "space_group": "Pmm2", "property": "surface energy and work function", "of": {"face": "(0 0 1)", "terminations": ["La, with Au at 0.44 Å beneath it as cut", "La, with Au at 0.55 Å beneath it as cut"]}, "method": {"name": "r²SCAN on a slab", "program": "dft", "known_error": "In our r²SCAN tests, work functions were 0.2 eV too low on average and up to 0.7 (37 faces of 16 crystals), and five elements' mean surface energies within 21% of measurement; compounds' are untested."}, "notes": ["The surface stress is rough: in our test on one face of a metal, it went from 0.8 to 1.9 N/m with the mesh and the thickness.", "The cut breaks 10.5 La–Au (3.16 to 3.27 Å) bonds per nm², for the two new faces together.", "The slab's two sides differ, so its energy and stress are their means, and any pair of numbers is in the order of the terminations.", "The slab is bare and stoichiometric. A learned potential (PET-OMat) chose its cut and starting positions, from which r²SCAN relaxed it, with its middle held. A reconstruction may have been missed, and no other thickness was tried.", "The values leave out spin–orbit coupling."], "structure": {"cell": {"a": 3.991, "b": 4.754, "c": 11.424}, "sites": [["La", "1a", 0, 0, 0], ["La", "1b", 0, 0.5, 0.2807], ["La", "1c", 0.5, 0, 0.5189], ["La", "1d", 0.5, 0.5, 0.7796], ["Pt", "1a", 0, 0, 0.7361], ["Au", "1b", 0, 0.5, 0.5571], ["Au", "1c", 0.5, 0, 0.2324], ["Au", "1d", 0.5, 0.5, 0.0572]], "relaxed_in": "r²SCAN", "starting_structure": "a calculated one from the Alexandria database", "slab": {"atoms": 8, "thickness_A": 11.4, "surface_cell": {"a": 3.99, "b": 4.75, "gamma": 90.0}}}, "values": {"mean_surface_energy_J_per_m2": 0.74, "work_function_eV": [2.7, 2.73], "mean_tensile_surface_stress_averaged_over_directions_N_per_m": 0.9, "outer_atoms_move_out_from_slab_middle_A": [{"La": -0.08}, {"La": -0.06}]}, "ground_state": {"method": "r²SCAN", "program": "dft", "energy_above_hull_meV_per_atom": 4, "magnetic_order": "none"}, "notes_on_the_results": {"notes": ["Another cut of this face gives 0.83 J/m², as the mean of its two sides."]}, "run_times": {"this_property": ["The learned potential PET-OMat, first guess at the structure, which DFT may not use (8 atoms): 8 s on 4 vCPUs (Intel Xeon).", "The learned potential PET-OMat, screening and relaxations of candidate slabs, 3 runs (at most 112 atoms): from 33 s (1 face) to 3.4 min (13 faces) on 16 vCPUs (AMD EPYC), summing to 4.9 min.", "r²SCAN relaxation in a fixed cell, 5 runs (cell with vacuum): from 12 s (8 atoms, 80 k-points, 4 steps) to 6.2 min (48 atoms, 20 k-points, 5 steps) on 16 vCPUs, summing to 8.7 min.", "r²SCAN single point, 2 runs (8 atoms, 168 k-points, cell with vacuum): 54 to 89 s each on 4 vCPUs (Intel Xeon).", "r²SCAN single point, 7 runs: from 21 s (8 atoms, 980 k-points) to 3.0 min (48 atoms, 42 k-points, cell with vacuum) on 16 vCPUs, summing to 8.2 min.", "Together these used 6.0 vCPU-hours.", "These runs were for 5 cuts of its faces together."]}}